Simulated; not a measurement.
{"formula": "Ag5Fe2F12", "space_group": "C2/m", "property": "band gap", "method": {"name": "HSE06, without phonons or spin–orbit coupling", "program": "dft", "known_error": "In our tests on 44 magnetic insulators of 3d metals, HSE06 missed the measured gap, mostly an edge of absorption, by 0.7 eV on average, and was usually too wide."}, "notes": ["Whether the gap is direct is judged in the zone of the magnetic cell, which is twice as large as the crystal's primitive cell and folds its bands.", "The remaining notes are on the crystal's structure and ground state.", "r²SCAN+U can choose the wrong magnetic order, or give one to a crystal that really has none."], "structure": {"cell": {"a": 12.744, "b": 6.133, "c": 7.426, "beta": 108.82}, "sites": [["Ag", "2a", 0, 0, 0], ["Ag", "4i", 0.2891, 0, 0.0987], ["Ag", "4i", 0.3011, 0, 0.6925], ["Fe", "4h", 0, 0.2512, 0.5], ["F", "4i", 0.0042, 0, 0.669], ["F", "4i", 0.4966, 0, 0.3227], ["F", "8j", 0.1317, 0.2344, 0.0583], ["F", "8j", 0.1553, 0.2645, 0.5774]], "relaxed_in": "r²SCAN+U (U = 2.5 eV on Fe)", "starting_structure": "a calculated one from the Alexandria database"}, "values": {"band_gap_eV": 1.94, "gap_type": "indirect", "least_direct_gap_eV": 1.99, "sizes_of_the_largest_moments_within_atomic_spheres_μB": {"Fe": 4.04, "Ag": 0.57, "F": 0.14}}, "ground_state": {"method": "r²SCAN+U", "program": "dft", "energy_above_hull_meV_per_atom": 52, "band_gap_eV": 0.61, "magnetic_order": "antiferromagnetic"}, "run_times": {"this_property": ["HSE06 single point with band energies (38 atoms, 18 k-points, bands at 7 k-points, spin-polarised): 96 s on 32 vCPUs (AMD EPYC)."]}}